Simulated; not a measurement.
{"formula": "Ca2CuRuO6", "space_group": "P2_1/c", "property": "Bader charges", "method": {"name": "r²SCAN+U (U = 3 eV on Cu), with Bader's analysis of the density", "program": "our DFT code", "known_error": "In our tests on over 100 crystals, our DFT code's and VASP's mean charges of an element differed by 0.01 e in the median, and by about 0.3 e at most, in perchlorates, where our DFT code's match a calculation with all the electrons."}, "notes": ["A Bader charge is not an oxidation state: in a salt it's usually smaller, and in an alloy it also counts how the atoms share the space.", "Our own script averages the atoms' charges, and gives any maximum of the density on a bond between two like atoms of a non-metal or metalloid to those atoms.", "The remaining notes are on the crystal's structure and ground state.", "r²SCAN+U can choose the wrong magnetic order, or give one to a crystal that really has none.", "Where Cu is beyond divalent, the gap and the moments can be false: r²SCAN with a U gave both to LaCuO₃, whose films are paramagnetic metals (Wang et al., arXiv:2504.07369, 2025)."], "caution": "The crystal's structure or ground state is in some doubt; see the notes after the results.", "values": {"mean_charges_e": {"Ca": 1.61, "Cu": 1.37, "Ru": 2.13, "O": -1.12}, "mean_basin_volumes_Å3": {"Ca": 11.0, "Cu": 8.0, "Ru": 9.5, "O": 11.9}}, "structure": {"cell": {"a": 5.332, "b": 5.517, "c": 9.234, "beta": 125.05}, "sites": [["Ca", "4e", 0.2342, 0.0597, 0.7486], ["Cu", "2a", 0, 0, 0], ["Ru", "2d", 0.5, 0, 0.5], ["O", "4e", 0.1585, 0.1966, 0.4534], ["O", "4e", 0.258, 0.7101, 0.45], ["O", "4e", 0.3467, 0.0266, 0.2533]], "relaxed_in": "r²SCAN+U (U = 3 eV on Cu)", "starting_structure": "a calculated one from the Alexandria database"}, "ground_state": {"method": "r²SCAN+U", "program": "our DFT code", "energy_above_hull_meV_per_atom": 29, "magnetic_order": "ferrimagnetic"}, "notes_on_the_results": {"notes": ["The remaining notes are on the crystal's structure and ground state.", "The crystal has moments on Ru, which has no U, and in our tests on such compounds so narrow a gap in r²SCAN+U was typically a seventh of HSE06's.", "The ground state leaves out spin–orbit coupling, which is strong on Ru, and can change or remove the moments, and with them the order and any gap."]}, "run_times": {"this_property": ["Our DFT code, r²SCAN+U single point with Bader charges (20 atoms, 200 k-points, spin-polarised): 52 s on 16 vCPUs (AMD EPYC)."]}}